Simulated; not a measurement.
{"formula": "Ni2PtCu", "space_group": "I-4m2", "property": "plasma frequency and Fermi velocity", "method": {"name": "r²SCAN", "program": "The DFT code and BoltzTraP2 26.3.1", "known_error": "In our tests on 28 metals, its plasma frequencies missed the measured ones by 13% in the median and were mostly too high, most of all in the magnets Fe and FeSn, at 1.7 and 2.6 times the measured."}, "notes": ["BoltzTraP2 interpolated the bands from 2555 irreducible k-points. The sums over the Fermi surface are at 300 K, without spin–orbit coupling. The plasma frequency is Drude's, unscreened. All electrons are taken to have one mean free path λ, which isn't calculated. Correlations that make electrons heavier are left out.", "These are the figures of the magnetic order that is given, and can change much with that order.", "The remaining notes are on the crystal's structure and ground state.", "r²SCAN can give a metal moments that are too large, or that the real one lacks, and can choose the wrong order."], "structure": {"cell": {"a": 3.667, "c": 7.189}, "sites": [["Ni", "2a", 0, 0, 0], ["Ni", "2c", 0, 0.5, 0.25], ["Pt", "2b", 0, 0, 0.5], ["Cu", "2d", 0, 0.5, 0.75]], "relaxed_in": "r²SCAN", "starting_structure": "a calculated one from the Alexandria database"}, "values": {"plasma_frequency_eV": 5.6, "rms_fermi_velocity_1e5_m_per_s": 4.22, "resistivity_times_mean_free_path_1e-16_ohm_m2": 9.09, "lowest_plasma_frequency_eV": 5.26, "highest_plasma_frequency_eV": 5.77, "resistivity_times_mean_free_path_along_best_axis_1e-16_ohm_m2": 8.39, "resistivity_times_mean_free_path_along_worst_axis_1e-16_ohm_m2": 10.9, "spin_polarisation_of_current_percent": 52}, "ground_state": {"method": "r²SCAN", "program": "dft", "energy_above_hull_meV_per_atom": 33, "magnetic_order": "ferromagnetic"}, "notes_on_the_results": {"notes": ["The plasma frequency is 5.77 eV in the ab plane and 5.26 along c, with a root mean square of 5.60.", "The resistivity times λ is 8.39 × 10⁻¹⁶ Ω m² in the ab plane and 10.9 along c, with a harmonic mean of 9.09.", "The mean plasma frequency is 4.89 eV for the majority spin and 2.74 eV for the minority spin, which add in squares. In these sums the two spins have 0.16 and 0.65 states per eV and atom, with root-mean-square velocities of 8.26 and 2.31 × 10⁵ m/s. With one relaxation time, the current's spin polarisation is 52%, in favour of the majority spin."]}, "run_times": {"this_property": ["r²SCAN single point with band energies, 10 runs (4 atoms, 4,500 k-points, spin-polarised): from 14 s (bands at 320 k-points) to 26 s (bands at 851 k-points) on 16 vCPUs (AMD EPYC), summing to 3.5 min.", "BoltzTraP2, band interpolation and Boltzmann transport, 4 runs (4 atoms, 10 bands): from 26 s (380 irreducible k-points) to 87 s (2,555 irreducible k-points) on 4 vCPUs (AMD EPYC), summing to 3.0 min.", "Together these used 68 vCPU-minutes."]}}